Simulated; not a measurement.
{"formula": "CuSO4", "space_group": "Pnma", "property": "relaxed structure and ground state", "method": {"name": "rVV10", "program": "VASP 6.6.1", "in_general": "The crystal is relaxed with density functional theory in VASP, a plane-wave PAW code, using rVV10, a nonlocal van der Waals functional, with spin. DFT starts from a learned potential's guess (PET-MAD or PET-OMat) where that lies near the starting structure, and from the starting structure too where the guess goes far. A few collinear magnetic orders are tried wherever a moment survives, and the relaxation keeps the starting symmetry unless such an order lowers it. All this is at 0 K, for perfectly ordered crystals, without zero-point energy, spin–orbit coupling or a Hubbard U. VASP gives the energies, forces and stresses, and our own optimiser moves the atoms and the cell, with the stress corrected for the finite cutoff."}, "caution": "Some of these results are doubtful; see the notes after them.", "structure": {"cell": {"a": 8.503, "b": 6.71, "c": 4.918}, "sites": [["Cu", "4a", 0, 0, 0], ["S", "4c", 0.1834, 0.25, 0.452], ["O", "4c", 0.1364, 0.25, 0.74], ["O", "4c", 0.3667, 0.25, 0.4274], ["O", "8d", 0.1315, 0.0628, 0.3149]], "relaxed_in": "rVV10", "starting_structure": "a measured one from the Crystallography Open Database", "before_relaxation": {"space_group": "Pnma", "cell": {"a": 8.409, "b": 6.709, "c": 4.833}, "sites": [["Cu", "4a", 0, 0, 0], ["S", "4c", 0.1836, 0.25, 0.4498], ["O", "4c", 0.1293, 0.25, 0.7353], ["O", "4c", 0.3646, 0.25, 0.4385], ["O", "8d", 0.1328, 0.0674, 0.3083]]}}, "values": {"volume_Å3_per_atom": 11.69, "density_g_per_cm3": 3.78, "formation_energy_eV_per_atom": -1.114, "band_gap_eV": 0.46, "least_direct_gap_eV": 0.61, "magnetic_order": "antiferromagnetic", "net_spin_moment_μB_per_formula_unit": 0.0, "largest_atomic_spin_moment_μB": 0.59}, "measured": ["Measured at an unlisted temperature: a = 8.409 Å, b = 6.709 Å and c = 4.833 Å (Wildner and Giester, Mineralogy and Petrology, 1988; COD 9009830). The relaxed volume is 2.9% larger. In the measured cell, the relaxed fractional coordinates put every atom within 0.07 Å of its measured place."], "notes_on_the_results": {"notes": ["Relaxed CuSO₄: space group Pnma, 24 atoms in the primitive cell, 11.69 Å³ per atom, 3.78 g/cm³", "Neighbours: Cu has 6 O (2 at 1.96, 2 at 2.06 and 2 at 2.41 Å) [CuO₆ octahedron, uneven bonds, angles 78 to 102°]. S has 4 O (1 at 1.47, 2 at 1.49 and 1 at 1.56 Å). O1 has 1 S at 1.47 Å and 2 Cu at 2.41 Å. O2 has 1 S at 1.56 Å and 2 Cu at 2.06 Å. O3 has 1 S at 1.49 Å and 1 Cu at 1.96 Å (S–O–Cu 135°). The shortest Cu–Cu distance is 3.35 Å.", "Formation energy: −1.114 eV per atom, from fcc Cu (space group Fm-3m), orthorhombic S₈ (space group Fddd) and O₂ molecules.", "Magnetism: antiferromagnetic, with no net moment. Spins are opposed in all of the Cu–Cu pairs at 3.35 Å. The spins form alternating (010) layers, 3.4 Å apart. The moments within atomic spheres, whose radii are about 0.4 of each atom's shortest bond and so grow with it, are Cu ±0.59 μB.", "This is the lowest state found from 13 collinear starts. On the structure relaxed from parallel spins, rougher runs with fewer k-points give the states these energies in meV per Cu, by the share of Cu–Cu pairs that are opposed: all at 3.34 Å, all at 4.90 Å and half at 4.92 Å, −27; this order (all at 3.34 Å, none at 4.90 Å and none at 4.92 Å), −26; all at 3.34 Å, none at 4.90 Å and half at 4.92 Å, −23; all at 3.34 Å, none at 4.90 Å and all at 4.92 Å, −19.8; parallel, 0. With each relaxed and with the full k-points, this state lies 28 meV per Cu below parallel spins. The order that is lowest in the list has no final run to set against this one, so the pattern of the opposed spins is in doubt. The list leaves out further states, from −17.7 up. In the list, the state at 0 is a metal.", "Band gap (rVV10): 0.46 eV, indirect, from a point near k = (0.04, 0.08, 0.44) to the zone-boundary point k = (0, 0.5, 0). The least direct gap is 0.61 eV, at a point near k = (0.25, 0.26, 0). Here k is in the reciprocal axes of the conventional cell."], "on_the_method": {"caveats": ["The order that is lowest in the list has no final run to set against this one, so the pattern of the opposed spins is in doubt."]}}, "run_times": {"this_calculation": ["VASP, rVV10 single point, 21 runs: from 52 s (24 atoms, 48 k-points, light settings) to 8.7 min (48 atoms, 32 k-points, spin-polarised, light settings) on 32 vCPUs, summing to 73 min.", "The learned potential PET-OMat, finite-difference Hessian to precondition DFT's relaxation, 2 runs (24 atoms): 9 to 16 s each on 4 vCPUs (AMD EPYC).", "VASP, rVV10 relaxation, 2 runs (24 atoms, spin-polarised): 6.7 min (36 k-points, 4 steps) and 16 min (72 k-points, 5 steps) on 32 vCPUs (AMD EPYC).", "VASP, rVV10 single point with band energies (24 atoms, 72 k-points, bands at 174 k-points, spin-polarised): 11 min on 32 vCPUs (AMD EPYC).", "Together these used 57 vCPU-hours."]}}